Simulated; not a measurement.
{"formula": "MgTi2O2(PO4)2", "space_group": "P2_1/c", "property": "point defect", "of": {"defect": "Ti on Mg's site"}, "method": {"name": "HSE06 supercell at one k-point, with the atoms held where r²SCAN left them after a search in PBEsol, and corrected for its size, with a higher spin's energy counted from its closed shell's by a second code", "program": "VASP 6.6.1, with our DFT code for the band gap and the permittivities, our DFT code for the energy of a higher spin against its closed shell, and pydefect 0.10.1 for the correction", "known_error": "This sort of defect wasn't checked systematically, but donors' levels deeper than 0.1 eV were 0.3 eV from measured ones on average, and anion vacancies' 0.5 eV. None of those checks against measurement had a state whose energy was counted from its closed shell's by a second code, as one is here."}, "notes": ["Charges from +2 to 0 were calculated, in a supercell of 90 atoms whose images lie 10.4 Å apart. There, at one mean-value k-point, away from Γ, VASP relaxed ten defect structures with PBEsol, and then, with r²SCAN, the best at each charge that the defect held. A relaxation stops, often at its first step in the second functional, once it is predicted to gain under 4 meV more in the first or 8 meV in the second, and that gain is counted. One that runs out of steps may have up to 50 meV left. The size correction (after Kumagai and Oba) uses a static permittivity of 8.9 to 14.2 by axis.", "In such a compound of Ti, HSE06's gap may be too wide as well as too narrow, and the levels' depths err with it.", "The remaining notes are on the crystal's structure and ground state.", "In a wide-gap oxide of Ti, V, Nb, Ta, Mo or W, the gap in r²SCAN is typically 0 to 15% below the measured edge of absorption, by our tests."], "caution": "Some of these results are doubtful; see the notes after them.", "structure": {"cell": {"a": 7.36, "b": 7.404, "c": 7.323, "beta": 119.47}, "sites": [["Mg", "2a", 0, 0, 0], ["Ti", "4e", 0.2665, 0.2225, 0.793], ["P", "4e", 0.2444, 0.6216, 0.9947], ["O", "4e", 0.0593, 0.7481, 0.4134], ["O", "4e", 0.2139, 0.0034, 0.3136], ["O", "4e", 0.2313, 0.1607, 1.0015], ["O", "4e", 0.2592, 0.5083, 0.1768], ["O", "4e", 0.443, 0.7336, 0.0716]], "relaxed_in": "r²SCAN", "starting_structure": "a calculated one from the Materials Project"}, "values": {"host_band_gap_eV": 5.07, "stable_charges": [2, 1, 0], "further_charges_may_be_stable": true, "transition_levels": [{"charges": "+2/+1", "above_valence_band_eV": 2.76, "below_conduction_band_eV": 2.31}, {"charges": "+1/0", "above_valence_band_eV": 4.36, "below_conduction_band_eV": 0.7}]}, "ground_state": {"method": "r²SCAN", "program": "our DFT code", "energy_above_hull_meV_per_atom": 0, "magnetic_order": "none"}, "notes_on_the_results": {"notes": ["VASP then ran HSE06 on three of the defect's structures and on the perfect cell, with the atoms held. Those are the states that were stable in r²SCAN or might become so, with any other spin that lay lowest in PBEsol but that neither of the two could hold, and the hybrid hasn't tested any other charge. The valence-band top is the perfect cell's highest level, moved by r²SCAN's step from its k-point to the true top, and the gap of 5.1 eV is HSE06's by our DFT code.", "As the Fermi level rises through the gap, the defect's charge goes from +2 to +1, then 0. (+2/+1) lies 2.76 eV above the valence-band top and 2.31 eV below the conduction-band bottom. (+1/0) lies 4.36 eV above the valence-band top and 0.70 eV below the conduction-band bottom. No negative state was found to be stable in the gap.", "At a charge of +2, it has 6 O at 1.91 to 2.02 Å, where Mg had 6 O at 2.06 Å. At a charge of +1, with one unpaired electron and 90% of the atoms' spin on one Ti, it has 6 O at 1.97 to 2.05 Å, where Mg had 6 O at 2.06 Å. At a charge of 0, with two unpaired electrons and 50% of the atoms' spin on one Ti, it has 6 O at 1.99 to 2.07 Å, where Mg had 6 O at 2.06 Å.", "Where a closed shell's last filled and first empty orbitals lay close in energy and were at least partly localised, our DFT code relaxed it in r²SCAN both without spin and as a triplet. For the charge of 0, where they lay 0.35 eV apart, the triplet was then relaxed in VASP too, and there it lies 0.16 eV lower than the closed shell, and so takes its place. Our DFT code then ran HSE06 on both spins, each held at its own structure in r²SCAN. The higher spin's energy is VASP's for the closed shell plus our DFT code's difference, and its atoms' spins are our DFT code's, by Hirshfeld's partition. In HSE06 the triplet at 0 is 0.30 eV lower than the closed shell, and takes its place. No state with opposed spins and no net moment was sought.", "Where Ti has a partly filled d or f shell, its levels are less sure, since its structures and spins come from semilocal functionals, and a hybrid too can misplace such a shell. No run was made at a negative charge, since the search stops where PBEsol shows no level of the defect's own for more electrons, so such a state isn't ruled out.", "Each charge's spin was chosen at a k-point that splits degenerate levels, and in PBEsol unless another came close there or a triplet was run as above, so a higher one may be the true one. Only the nearest neighbours are listed, so longer bonds may be left out."]}, "run_times": {"this_property": ["Our DFT code, r²SCAN single point (30 atoms, 36 k-points): 15 s on 4 vCPUs (AMD EPYC).", "Our DFT code, HSE06 single point with band energies (30 atoms, 20 k-points, bands at 3 k-points): 1.8 min on 16 vCPUs (AMD EPYC).", "Our DFT code, r²SCAN single point with band energies (30 atoms, 64 k-points, bands at 4 k-points): 7 s on 16 vCPUs (AMD EPYC).", "Our DFT code, r²SCAN DFPT Γ-point phonons, permittivity and Born charges with their ground state (30 atoms, 36 k-points, further k-points of its own for the field's response): 82 s on 16 vCPUs (AMD EPYC).", "pydefect, finite-size charge corrections, 9 runs: 2 to 3 s each on 4 vCPUs (AMD EPYC), summing to 21 s.", "Our DFT code, r²SCAN relaxation of a supercell's atoms, to compare its spins, 2 runs (90 atoms, 1 k-point): 2.3 min (4 steps) and 7.4 min (spin-polarised, 5 steps) on 4 vCPUs (Intel Xeon).", "Our DFT code, HSE06 single point of a supercell, to compare its spins, 2 runs (90 atoms, 1 k-point): 7.8 min and 25 min (spin-polarised) on 4 vCPUs (Intel Xeon).", "Its runs, timed or not, include those on the perfect crystal, and the semilocal search for the defect's structures."]}}